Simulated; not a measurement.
{"formula": "CaLaN", "space_group": "P4/nmm", "property": "orbital make-up of the electronic states", "method": {"name": "r²SCAN+rVV10, with Löwdin's projections of the states", "program": "our DFT code", "known_error": "In our tests on 61 crystals, our DFT code and VASP agreed within 0.05 eV on a centre and 1 point on a share nine times in ten, but another choice of orbitals often changes a share by 10 to 60% of itself, and typically moves a centre by 0.1 eV, or by 0.3 for an early metal's d and 0.7 for a metal's p."}, "notes": ["Our DFT code projects the states on free atoms' orbitals, made orthogonal by Löwdin's method, and our own script averages over energy, so counts and shares are approximate.", "A shell's centre is the mean energy of the middle 80% of its filled states, over all its element's atoms, and its marks are the means around their 10% and 90% points. Its count includes its share of the bonds, so a formally empty shell has one too.", "What a shell has below the lowest energy that is counted, as in the 2s bands of N, O and F, is left out, so its count can be short.", "Energies are from the Fermi level, and states are counted down to −12 eV. A shell may have gaps between its marks, so its centre is a mean and needn't be a level. Weight in a distant band can pull a mark far out, and the centre too.", "Densities of states are of both spins, and are converged to about 5%, except beside narrow peaks and in dips. Those at the Fermi level are averaged over about 0.1 eV, so beside a steep edge they take in its tail.", "The rest of the states lies in shells that aren't named, such as most elements' outer s, or in no orbital, as between the atoms. Most metals' empty p shells aren't projected on, so their neighbours' counts and shares take in part of that weight.", "The empty d shell of Ca is projected on for the shares, and not for the counts.", "The d shells of Ca and La are wide enough to take in part of the neighbours' states, so their weight in the filled states and at the Fermi level can be too high.", "The f shell of La is empty in the free atom, so its count is mixed in from other states, and its weight in the filled states and at the Fermi level depends much on the projection."], "caution": "The crystal's structure or ground state is in some doubt; see the notes after the results.", "values": {"filled_shells": {"La 5d": {"electrons_per_atom": 1.7, "centre_eV": -2.29, "lower_mark_eV": -3.5, "upper_mark_eV": -0.3}, "La 4f": {"electrons_per_atom": 0.2, "centre_eV": -2.29, "lower_mark_eV": -3.3, "upper_mark_eV": -0.6}, "N 2p": {"electrons_per_atom": 4.1, "centre_eV": -2.63, "lower_mark_eV": -3.5, "upper_mark_eV": -1.8}}, "states_at_the_fermi_level_per_eV_per_atom": 0.44, "mean_states_per_eV_per_atom_in_ranges_from_the_fermi_level": {"−1.5 to 0 eV": 0.34, "−0.3 to 0 eV": 0.51, "0 to 0.3 eV": 0.58, "0 to 1.5 eV": 0.69}, "shares_at_the_fermi_level_percent": {"La 5d": 40, "Ca 3d": 34, "N 2p": 5, "La 4f": 3, "the rest": 17}, "states_at_the_fermi_level_per_eV_per_atom_of_its_element": {"Ca 3d": 0.45, "La 5d": 0.53, "La 4f": 0.045, "N 2p": 0.07}}, "structure": {"origin_choice": 2, "cell": {"a": 3.788, "c": 10.3}, "sites": [["Ca", "2c", 0.25, 0.25, 0.1377], ["La", "2c", 0.25, 0.25, 0.6171], ["N", "2c", 0.25, 0.25, 0.376]], "relaxed_in": "r²SCAN+rVV10", "starting_structure": "a calculated one from the Alexandria database"}, "ground_state": {"method": "r²SCAN+rVV10", "program": "our DFT code", "energy_above_hull_meV_per_atom": 57, "magnetic_order": "ferromagnetic", "kind_of_order_is_decided_in_this_method": false}, "notes_on_the_results": {"notes": ["Within 1.5 eV of the Fermi level the density of states, per eV and atom and averaged over about 0.1 eV, is highest (0.99) at +1.20 eV. Within 1.5 eV of the Fermi level it is lowest (0.19) at −1.30 eV.", "The remaining notes are on the crystal's structure and ground state.", "The magnetic order is undecided, since no order with opposed spins was tried. DFT often gives a metal weak moments that the real one lacks, so this one's may not be real."]}, "run_times": {"this_property": ["Our DFT code, r²SCAN+rVV10 single point with density of states, 2 runs (6 atoms, 324 k-points, 2,023-point k-mesh for the density of states, spin-polarised): 20 to 26 s each on 16 vCPUs (AMD EPYC).", "Of these, the runs added for the analysis of the shells (methods run: r²SCAN+rVV10) used 5.3 vCPU-minutes.", "Of these, the runs added for the analysis of the Fermi level (methods run: r²SCAN+rVV10) used 6.9 vCPU-minutes.", "A calculation may also rest on runs that weren't added for it."]}}